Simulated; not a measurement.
{"material": "amorphous SiO₂/largely crystalline HfO₂ with an oxide layer of Cs, at 3.6×10¹⁴ cations/cm²", "family": "thinner and thicker dipole layers between amorphous silica and largely crystalline hafnia", "design": {"dopant": "Cs", "codopant": null, "share": 50, "cations": 4}, "added_cations_1e14_per_cm2": {"Cs": 3.63}, "method": "Learned potentials made this structure. NEP89 quenched the two films, and PET-MAD relaxed them, and then, with every mass set to 25 u, melted the middle of the stack at 5000 K, held it at 3200 K for 4.5 ps, cooled it to 1400 K in 9 ps and then to 100 K, and relaxed it. r²SCAN at 500 eV (PAW, Γ point, dipole correction) then relaxed it for up to 12 steps, towards 0.12 eV/Å. Atoms tagged 0 stayed where the potentials put them, and those tagged 2 moved as one body. The undoped stacks' and crystalline oxides' values were calculated beforehand in the DFT code, with the same PAW files. A threshold shift is the vacuum step of a blank, which is the same stack with a layer of HfO₂, less this stack's. The blank's layer has as many cations as this one. What HSE06 adds to the blank is taken from a blank with eight. No cell was tested for whether bonds still join the silica to the hafnia.", "check_against_measurements": "At this dose the method failed its check. With La, Al and Y, mean shifts from the blank were 0.165 V off, where predicting no shift gives 0.166, though the three came out in the measured order. From the stack with no layer, which wasn't the check's zero, they were 0.05 V off. The measured values were interpolated or scaled from other doses, and the other elements and quantities are unchecked at this one. No measured shift was compared for Cs.", "limits": "There is no silicon channel, gate metal or fixed charge, and the layer was put at the interface by hand. The potentials have no explicit long-range electrostatics. PET-MAD's energies favour large dipoles more than r²SCAN's do, so it probably exaggerates differences between layers. The slab's free faces can set its gap. The melt's height is fixed by an assumed volume for each oxide, which the added thickness mostly repeats.", "note": "This is one small glass. Its step scatters from glass to glass by 0.6 to 1.2 V, depending on the layer, so only the mean of many is a prediction. A state's shares are as the DFT code divides it among the atoms, and another division would give other shares.", "zero_of_the_shifts": "The blank only adds HfO₂ to HfO₂, which should shift nothing, yet its vacuum step lies 0.21 ± 0.05 V from that of the stack with no layer, for an unknown cause. So the zero of these shifts is unsure by about that much, and those from the blank were mostly more negative than the measured ones.", "threshold_shift_of_all_cells_V": {"mean": -1.535, "standard_error": 0.116, "cells": 126, "mean_from_the_stack_with_no_layer": -1.317}, "r2SCAN": {"vacuum_step_hafnia_less_silica_eV": -1.136, "slab_gap_eV": 3.669, "highest_filled_state_shares": {"O": 0.91, "Si": 0.0, "Hf": 0.06, "Cs": 0.03}, "lowest_empty_state_shares": {"O": 0.5, "Si": 0.02, "Hf": 0.24, "Cs": 0.25}, "threshold_shift_V": 0.473, "largest_force_left_eV_per_angstrom": 0.092, "dopants": {"Cs": {"effective_coordination_number": 5.61, "oxygen_bond_angstrom": 3.098, "share_of_its_oxygens_on_Si": 0.55, "share_of_its_oxygens_on_Hf": 0.45}}, "Si_O_Si_bridges": 48, "oxygens_on_one_Si": 1, "O_O_bonds": 0}, "structure_from_the_learned_potentials": {"cell_angstrom": [10.5, 10.5, 28.0], "elements": "O Si Si O Si Si O O O O O O O O Si Si O Si O O Si O Si O O O O O O O O O Si Si Si Si O Si O O O O O O O O O Si Si Si O O Si O Si Si Si O O Si O Si O O O O O O O O Si O O O O Hf O Hf Hf O O Hf O O Hf O O O O O O O O O Hf O O O O Hf Hf O Hf Hf Hf O O Hf O Hf O O Hf Hf Hf O Hf O Hf Hf O Hf O O O O O O O O O O O O Hf O O Hf O O Hf Hf O O O Cs O Cs Cs Cs", "tags": "001111010100100111101010100001111000001110011111100001000101111000001001212112212111211222221112121212211222212222211212111111122121111222211212111111", "positions_angstrom": [[3.792, 8.636, 7.417], [7.759, 6.128, 5.684], [9.628, 1.308, 9.238], [5.51, 9.451, 12.041], [10.461, 8.802, 8.701], [2.069, 9.532, 10.813], [2.529, 9.743, 5.488], [4.069, 5.276, 9.617], [0.84, 8.974, 7.291], [9.635, 7.395, 8.735], [9.82, 1.981, 7.82], [0.315, 0.647, 5.8], [1.02, 8.698, 9.944], [5.934, 2.507, 5.394], [5.158, 8.145, 8.158], [5.905, 0.497, 11.576], [7.995, 3.563, 11.868], [3.184, 1.17, 8.825], [4.595, 1.475, 11.91], [5.305, 6.587, 7.776], [0.764, 1.475, 11.702], [7.894, 6.068, 7.295], [4.993, 5.258, 10.952], [7.062, 10.428, 5.348], [6.286, 3.038, 9.51], [6.581, 5.103, 5.236], [7.075, 1.338, 7.546], [5.059, 8.904, 5.111], [7.426, 7.683, 5.275], [5.062, 8.324, 9.742], [3.089, 8.545, 11.6], [6.174, 0.467, 9.989], [7.635, 3.766, 10.232], [0.003, 4.905, 5.823], [1.467, 10.311, 6.573], [2.9, 5.617, 5.617], [6.392, 8.9, 7.416], [5.436, 4.038, 5.701], [4.205, 4.063, 11.817], [4.864, 6.696, 11.792], [8.477, 2.145, 9.959], [0.161, 3.307, 5.67], [8.515, 2.015, 5.497], [6.549, 5.08, 10.723], [1.302, 10.432, 11.97], [0.507, 1.546, 10.116], [3.156, 2.492, 9.812], [8.271, 2.246, 12.775], [6.1, 1.592, 8.8], [7.073, 1.446, 5.927], [10.377, 5.223, 7.422], [4.625, 1.343, 8.125], [3.629, 8.592, 5.781], [8.697, 4.795, 9.424], [6.535, 8.962, 5.777], [9.963, 1.967, 6.2], [4.356, 5.309, 8.041], [2.057, 2.423, 12.145], [9.2, 5.596, 5.102], [3.527, 2.629, 11.388], [3.031, 10.444, 9.887], [4.663, 8.245, 11.299], [9.556, 10.152, 9.011], [1.372, 5.433, 5.149], [4.016, 4.548, 5.03], [2.956, 5.472, 7.243], [5.168, 4.098, 7.317], [2.117, 0.875, 7.646], [9.893, 1.773, 12.508], [3.246, 7.139, 5.209], [9.157, 5.873, 8.275], [7.224, 0.995, 12.384], [4.366, 7.424, 22.97], [8.119, 2.594, 14.31], [0.868, 10.238, 22.925], [6.12, 0.018, 18.822], [4.363, 9.102, 19.28], [0.868, 3.618, 21.435], [4.368, 8.87, 21.448], [6.092, 1.42, 17.263], [6.12, 5.033, 20.953], [2.577, 5.2, 18.8], [7.857, 9.11, 19.296], [2.848, 1.354, 17.254], [4.367, 3.617, 21.437], [9.609, 9.106, 17.352], [9.574, 3.858, 17.254], [6.12, 10.283, 20.963], [0.867, 4.984, 22.91], [7.866, 10.237, 22.924], [7.87, 4.984, 22.91], [2.618, 5.032, 20.954], [9.635, 6.66, 17.235], [6.124, 9.106, 17.336], [2.633, 0.028, 18.805], [7.865, 2.18, 22.966], [0.866, 3.907, 19.237], [7.865, 7.424, 22.969], [4.404, 1.141, 19.198], [6.117, 6.28, 22.54], [7.868, 7.824, 17.742], [4.366, 2.178, 22.968], [0.868, 8.871, 21.45], [0.901, 2.511, 17.265], [7.859, 2.57, 17.641], [2.618, 2.503, 21.153], [9.618, 7.757, 21.158], [7.868, 8.871, 21.449], [9.616, 10.284, 20.968], [6.124, 5.25, 18.797], [6.117, 7.757, 21.157], [2.617, 10.284, 20.966], [9.617, 6.278, 22.54], [9.616, 1.036, 22.549], [2.617, 6.279, 22.54], [0.875, 9.112, 19.302], [9.659, 5.179, 18.782], [0.868, 2.18, 22.965], [9.61, 0.048, 18.812], [6.117, 1.032, 22.547], [9.442, 1.348, 17.234], [0.871, 7.829, 17.751], [2.617, 9.127, 17.302], [0.944, 2.152, 15.434], [2.705, 3.855, 17.303], [7.86, 3.852, 19.249], [7.834, 1.153, 19.121], [9.617, 2.505, 21.154], [4.372, 10.236, 22.922], [6.094, 3.898, 17.282], [4.369, 4.983, 22.91], [7.873, 6.368, 19.09], [0.858, 6.401, 19.118], [0.879, 1.091, 18.85], [4.364, 7.826, 17.72], [9.618, 5.032, 20.953], [6.116, 2.504, 21.154], [7.866, 3.619, 21.436], [2.618, 7.758, 21.158], [4.386, 3.885, 19.311], [4.393, 2.582, 17.766], [2.617, 1.034, 22.548], [6.128, 6.661, 17.213], [0.868, 7.424, 22.969], [4.376, 6.373, 19.075], [0.046, 4.498, 14.262], [2.596, 6.674, 17.268], [3.11, 0.324, 14.575], [9.473, 10.411, 14.764], [6.187, 4.836, 14.378]]}, "structure_after_r2SCAN": {"cell_angstrom": [10.5, 10.5, 28.0], "elements": "O Si Si O Si Si O O O O O O O O Si Si O Si O O Si O Si O O O O O O O O O Si Si Si Si O Si O O O O O O O O O Si Si Si O O Si O Si Si Si O O Si O Si O O O O O O O O Si O O O O Hf O Hf Hf O O Hf O O Hf O O O O O O O O O Hf O O O O Hf Hf O Hf Hf Hf O O Hf O Hf O O Hf Hf Hf O Hf O Hf Hf O Hf O O O O O O O O O O O O Hf O O Hf O O Hf Hf O O O Cs O Cs Cs Cs", "tags": "001111010100100111101010100001111000001110011111100001000101111000001001212112212111211222221112121212211222212222211212111111122121111222211212111111", "positions_angstrom": [[3.792, 8.636, 7.417], [7.759, 6.128, 5.684], [9.667, 1.289, 9.238], [5.534, 9.381, 12.027], [10.468, 8.787, 8.692], [2.113, 9.46, 10.771], [2.529, 9.743, 5.488], [4.126, 5.237, 9.625], [0.84, 8.974, 7.291], [9.626, 7.395, 8.729], [9.82, 1.981, 7.82], [0.315, 0.647, 5.8], [1.041, 8.639, 9.916], [5.934, 2.507, 5.394], [5.158, 8.145, 8.158], [5.941, 0.421, 11.546], [8.045, 3.431, 11.925], [3.191, 1.144, 8.825], [4.636, 1.4, 11.89], [5.305, 6.587, 7.776], [0.829, 1.375, 11.689], [7.894, 6.068, 7.295], [5.027, 5.187, 10.978], [7.062, 10.428, 5.348], [6.325, 2.992, 9.54], [6.581, 5.103, 5.236], [7.075, 1.338, 7.546], [5.059, 8.904, 5.111], [7.426, 7.683, 5.275], [5.093, 8.294, 9.738], [3.114, 8.456, 11.556], [6.197, 0.413, 9.957], [7.682, 3.711, 10.283], [0.003, 4.905, 5.823], [1.467, 10.311, 6.573], [2.9, 5.617, 5.617], [6.392, 8.9, 7.416], [5.436, 4.038, 5.701], [4.22, 3.994, 11.824], [4.898, 6.638, 11.793], [8.53, 2.126, 9.969], [0.161, 3.307, 5.67], [8.515, 2.015, 5.497], [6.59, 4.991, 10.813], [1.358, 10.334, 11.939], [0.559, 1.488, 10.104], [3.17, 2.447, 9.826], [8.354, 2.08, 12.787], [6.103, 1.571, 8.802], [7.073, 1.446, 5.927], [10.377, 5.223, 7.422], [4.625, 1.343, 8.125], [3.629, 8.592, 5.781], [8.699, 4.793, 9.44], [6.535, 8.962, 5.777], [9.963, 1.967, 6.2], [4.356, 5.309, 8.041], [2.098, 2.33, 12.15], [9.2, 5.596, 5.102], [3.559, 2.557, 11.399], [3.066, 10.385, 9.854], [4.697, 8.172, 11.284], [9.576, 10.138, 9.007], [1.372, 5.433, 5.149], [4.016, 4.548, 5.03], [2.956, 5.472, 7.243], [5.168, 4.098, 7.317], [2.117, 0.875, 7.646], [9.954, 1.608, 12.489], [3.246, 7.139, 5.209], [9.157, 5.873, 8.275], [7.264, 0.877, 12.36], [4.894, 6.61, 22.911], [8.274, 2.311, 14.347], [1.397, 9.424, 22.866], [6.651, -0.787, 18.761], [4.892, 8.3, 19.222], [1.396, 2.804, 21.376], [4.897, 8.056, 21.389], [6.622, 0.61, 17.209], [6.648, 4.219, 20.894], [3.109, 4.398, 18.739], [8.398, 8.309, 19.229], [3.347, 0.558, 17.195], [4.896, 2.803, 21.378], [10.139, 8.318, 17.257], [10.096, 3.071, 17.227], [6.648, 9.469, 20.904], [1.395, 4.17, 22.851], [8.394, 9.424, 22.865], [8.398, 4.171, 22.851], [3.146, 4.218, 20.895], [10.165, 5.856, 17.176], [6.657, 8.305, 17.28], [3.153, -0.781, 18.743], [8.394, 1.366, 22.907], [1.399, 3.099, 19.171], [8.394, 6.611, 22.91], [4.925, 0.333, 19.135], [6.645, 5.466, 22.481], [8.403, 7.024, 17.681], [4.894, 1.364, 22.909], [1.396, 8.058, 21.391], [1.413, 1.726, 17.232], [8.368, 1.789, 17.603], [3.147, 1.689, 21.094], [10.146, 6.943, 21.099], [8.396, 8.057, 21.39], [10.145, 9.47, 20.909], [6.646, 4.452, 18.75], [6.645, 6.943, 21.098], [3.145, 9.47, 20.907], [10.145, 5.464, 22.481], [10.144, 0.222, 22.49], [3.146, 5.466, 22.481], [1.401, 8.303, 19.237], [10.186, 4.391, 18.737], [1.396, 1.366, 22.906], [10.131, -0.76, 18.739], [6.645, 0.218, 22.488], [9.963, 0.566, 17.183], [1.401, 7.029, 17.685], [3.145, 8.316, 17.244], [1.391, 1.478, 15.373], [3.237, 3.058, 17.245], [8.384, 3.061, 19.203], [8.359, 0.354, 19.064], [10.145, 1.691, 21.095], [4.9, 9.422, 22.863], [6.605, 3.097, 17.253], [4.897, 4.17, 22.851], [8.403, 5.574, 19.028], [1.392, 5.601, 19.05], [1.398, 0.278, 18.795], [4.887, 7.024, 17.674], [10.147, 4.218, 20.894], [6.644, 1.69, 21.095], [8.394, 2.805, 21.376], [3.146, 6.944, 21.099], [4.906, 3.079, 19.256], [4.915, 1.769, 17.716], [3.146, 0.221, 22.489], [6.648, 5.86, 17.166], [1.396, 6.61, 22.91], [4.897, 5.576, 19.026], [0.356, 3.996, 14.463], [3.131, 5.859, 17.199], [3.365, -0.348, 14.482], [9.72, 9.956, 14.608], [6.212, 4.336, 14.476]]}, "run_times": ["melt and quench of 2 cells with the learned potential PET-MAD, 64 runs (150 atoms): 2,106 to 4,467 s each on 4 vCPUs (AMD EPYC, Intel Xeon).", "r²SCAN relaxation, 127 runs (150 atoms): 109 to 1,030 s each on 16 vCPUs (AMD EPYC, Intel Xeon).", "HSE06 single point, 4 runs (150 atoms): 405 to 669 s each on 16 vCPUs (AMD EPYC, Intel Xeon)."]}